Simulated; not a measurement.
{"formula": "Zr5Pb3S", "space_group": "P6_3/mcm", "property": "dilute substitutional solute", "of": {"solute": "Sr"}, "method": {"name": "r²SCAN supercell, relaxed in a fixed cell and corrected for its strain", "program": "dft", "known_error": "In pure non-magnetic metals, plain r²SCAN missed 22 measured heats of solution by 0.13 eV on average and up to 0.5, 32 changes of volume by 0.6 Å³ and up to 3.8, with transition metals' the worst, and 18 bindings with a vacancy by 0.07 eV and up to 0.2, and all three heats at saturation were 0.3 to 0.7 eV too high; no compound was checked."}, "notes": ["One atom of Sr took the place of one of Zr or Pb or S in a supercell of 54 atoms that repeats every 10.6 Å, and the atoms were relaxed in the fixed cell. Each of four unlike sites was calculated.", "An element's sites are numbered in the order in which the structure lists them.", "The values leave out spin–orbit coupling."], "values": {"replaces": "Zr", "site": ["Zr", "6g", 0.2492, 0, 0.25], "heat_of_solution_from_its_element_eV": -0.44, "chemical_potential_of_the_replaced_atom_for_that_heat_from_its_element_eV": -0.8, "heat_of_solution_at_saturation_eV": 1.04, "change_of_volume_Å3_per_solute_atom": 14.4}, "structure": {"cell": {"a": 8.649, "c": 6.06}, "sites": [["Zr", "4d", "1/3", "2/3", 0], ["Zr", "6g", 0.2492, 0, 0.25], ["Pb", "6g", 0.6011, 0, 0.25], ["S", "2b", 0, 0, 0]], "relaxed_in": "r²SCAN", "starting_structure": "a calculated one from the Open Quantum Materials Database"}, "ground_state": {"method": "r²SCAN", "program": "dft", "energy_above_hull_meV_per_atom": 0, "magnetic_order": "none"}, "notes_on_the_results": {"notes": ["Its heat of solution on Zr2 is −0.44 eV, counted from fcc Sr (space group Fm-3m, ferromagnetic in r²SCAN, unlike the real metal; the moments lower that metal by about 8 meV per Sr atom), so dissolving it gives off heat. That is for the growth of the host that favours the solute most, with a chemical potential, counted from the element at 0 K, of −0.80 eV for Zr, in equilibrium with elemental Pb and solid ZrS (structure by analogy). The heat would be 0.84 eV on Zr1, 2.96 eV on Pb and 3.30 eV on S, in the growth that favours each. So those differences needn't be site preferences. The Sr prefers the site of Zr2 to that of Pb by 4.45 eV where the host is grown poorest in Zr, the site of Zr2 to that of Pb by 2.60 eV where it is poorest in Pb, and the site of Zr2 to that of Pb by 2.65 eV where it is poorest in S. At saturation the heat on Zr2 is 1.04 eV, with chemical potentials, counted from the elements at 0 K, of −1.01 eV for Sr and −0.34 eV for Zr, in equilibrium with solid Zr₂₀Pb₁₃ (structure by analogy), solid Zr₅Pb₄ (structure by analogy) and solid SrS from the Materials Project. That heat depends on how stable solid Zr₂₀Pb₁₃ and solid Zr₅Pb₄ really are, for which only a predicted structure was used. The higher the heat at saturation, the less dissolves.", "With the Sr on Zr2, relaxing moves the nearest atoms: 2 S by 0.16 Å outwards; 3 Pb by 0.06 Å outwards. The Sr stays on the site, and as nearest neighbours has 2 S at 2.79 Å and 5 Pb at 3.07 to 3.32 Å. By the cell's stress and the host's bulk modulus, each atom of Sr would swell the crystal by 14.4 Å³, or 66% of a mean atom's volume. For the fixed cell's strain, 0.04 eV has been taken off its energy there. For a large misfit, larger cells changed the heats by up to 0.2 eV in our three tests, and may change them by more. This state has no moments, and no run started with one on the solute.", "On Zr1 the Sr would change the volume by +14.9 Å³, has next to no moment, and has 6 Pb at 3.11 Å and 8 Zr at 3.14 to 3.69 Å. On Pb it would change the volume by +10.9 Å³, has next to no moment, and has 9 Zr at 3.05 to 3.41 Å, 2 Pb at 3.46 Å and 2 S at 3.51 to 3.54 Å. On S it would change the volume by +19.1 Å³, has a moment of 0.22 μB, and has 2 S at 2.87 Å and 6 Zr at 3.01 Å.", "No site between the atoms was calculated. Each cell was relaxed again after the Sr had been pushed 0.3 Å off its place, so that no symmetry could hold it. That gained no more than 0.02 eV. A lower form may still have been missed. Zero-point motion and the entropy of vibrations are left out."]}, "run_times": {"this_property": ["Choice of a supercell: 2 s on 16 vCPUs (Intel Xeon).", "r²SCAN single point, 11 runs: from 14 s (18 atoms, 384 k-points) to 3.5 min (54 atoms, 128 k-points, spin-polarised) on 16 vCPUs, summing to 14 min.", "r²SCAN relaxation in a fixed cell, 14 runs (54 atoms, 3×3×3 k-mesh): from 20 s (4 steps) to 3.7 min (spin-polarised, 7 steps) on 16 vCPUs, summing to 18 min.", "Together these used 8.7 vCPU-hours.", "Its runs, timed or not, include those on the perfect crystal, but not any shared ones behind its elements' energies and its competing phases."]}}